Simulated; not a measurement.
{"formula": "Zr9Ta4Pt", "space_group": "P6_3/mmc", "property": "optical response and colour of a metal", "method": {"name": "r²SCAN", "program": "dft", "known_error": "In our tests on 21 metals, its reflectance near 633 nm missed the measured one by 4 percentage points in the median, but by 19 to 28 in copper, TiN and AuAl₂, and in an earlier test by 38 in VN."}, "notes": ["The spectrum is that of independent particles, without local fields or spin–orbit coupling. The free electrons' damping isn't calculated, but taken as 0.1 eV. The transitions between bands are smeared by 0.1 eV, and their lifetimes, which would smooth peaks and dips, are left out.", "A reflectance is a flat surface's at normal incidence, and the colour is that of its mirror reflection in daylight. They and ε are means over polarisations. The film is free-standing and has that mean ε, and the sunlight is AM1.5G. The sphere is far smaller than the wavelength, and a value for a range is a mean over photon energy.", "The lowest plasmon is taken as the first energy at which ε₁ rises through zero with an ε₂ under 2, or under 5 if that zero is sharp. The strongest peak of energy loss can lie far higher. Over 8 eV ε₁ often grazes zero, so the plasmon can be many eV wide, and another zero could have counted. Its energy hasn't been tested against measurement."], "structure": {"cell": {"a": 8.988, "c": 8.706}, "sites": [["Zr", "6h", 0.5441, 0.0882, 0.25], ["Zr", "12k", 0.1976, 0.3952, 0.0564], ["Ta", "2a", 0, 0, 0], ["Ta", "6h", 0.8867, 0.7734, 0.25], ["Pt", "2c", "1/3", "2/3", 0.25]], "relaxed_in": "r²SCAN", "starting_structure": "a guess, made by putting other elements into another crystal's structure, and relaxing or resizing it with learned potentials"}, "values": {"unscreened_plasma_energy_of_free_electrons_eV": 1.86, "least_unscreened_plasma_energy_over_polarisations_eV": 1.61, "polarisation_of_plasmon_and_onset": "along c", "lowest_plasmon_eV": 17.54, "interband_onset_eV": null, "reflectance_percent": {"450 nm": 54, "550 nm": 54, "633 nm": 60, "650 nm": 60}, "permittivity_at_633_nm": {"ε1": -5.2, "ε2": 21}, "interband_ε2": {"0.5 eV": 109, "0.75 eV": 73, "1 eV": 61, "1.25 eV": 43, "1.5 eV": 29, "2 eV": 20, "3 eV": 17, "5 eV": 9.5}, "plasmonic_quality_−ε1/ε2_at_633_nm": 0.25, "colour_CIELAB": {"L*": 79, "a*": 3, "b*": 2, "C*": 4}, "sunlight_absorbed_by_an_opaque_piece_percent": 36, "daylight_through_a_10_nm_film_percent": 23, "width_of_hyperbolic_range_eV": 0.0, "absorption_of_a_small_sphere_in_water_um2_per_um3": {"400 to 700 nm": 14, "700 to 1350 nm": 4.0}, "mean_interband_ε2_from_800_to_2500_nm": 60}, "ground_state": {"method": "r²SCAN", "program": "dft", "energy_above_hull_meV_per_atom": 26, "magnetic_order": "none"}, "notes_on_the_results": {"notes": ["The free electrons' plasma energy is 1.86 eV (1.6 across c and 2.3 along c). The plasmon is given for light polarised along c, where the crystal conducts best. That polarisation's ε₁ first rises through zero at 2.29 eV, but with an ε₂ of 20 that is too damped to count as a plasmon. The lowest zero that is sharp, or has little loss, is the plasmon at 17.54 eV.", "For light polarised along c, the ε₂ of the transitions between bands is already over 1 at 0.3 eV, the lowest energy that is looked at, so no onset is given. A clear window, in which it stays under 1 just above the plasmon, is looked for only where the plasmon lies under 5 eV.", "At 633 nm, depending on the polarisation, it reflects 62% across c and 56% along c, a contrast of 6 points.", "The absorption of a small sphere of it in water has no strong, clear peak between 0.5 and 5 eV, but rises to 54 μm² per μm³ by 5 eV. The sphere's plasmon needs ε₁ near −3.5 and a small ε₂.", "From 2.30 eV to 2.74 eV, ε₁ is negative for one polarisation and positive for another. But to count as hyperbolic it has to be larger in size than ε₂ in both, and no such range is 0.05 eV wide. Within that stretch it comes nearest at 2.64 eV, where ε is −1.6 + 17i across c and 0.51 + 20i along c."]}, "run_times": {"this_property": ["r²SCAN single point with independent-particle optics (28 atoms, 5×5×5 k-mesh, 492 bands, k·p interpolation between the k-points): 69 s on 16 vCPUs (AMD EPYC)."]}}